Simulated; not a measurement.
{"reaction": "GaMe2(O2CH) → GaMe2 + O2CH", "what": "Loss of O2CH from (formato)dimethylgallium as a radical, in the gas", "ligands": {"Me": "methyl", "O2CH": "formato"}, "about": "Each species is calculated as one uncharged molecule in vacuum, in its lowest form found, whatever its form in a real solid, liquid or vapour. Molecules are chosen to fill series, and some have never been made.", "series": ["Loss of O2CH from MMe2(O2CH) as a radical, in the gas", "Loss of X from GaMe2X as a radical, in the gas"], "method": {"program": "The DFT code, in Gaussian basis sets, with all electrons and scalar relativity (X2C).", "structures": "Shapes, conformers and spins were searched with the learned potential OrbMol-v2. The lowest few of each spin were then relaxed in PBE0-D3(BJ), which also gave the harmonic vibrations. That used x2c-TZVPPall on C and H, and the energies' basis on other atoms.", "energies": "Single points on those structures, each with a search for lower electronic states, in x2c-TZVPPall (quadruple zeta from K on) with added diffuse functions, and with no counterpoise correction. Open shells are unrestricted, and so is a singlet where that lowers it. Each species has the spin that is lowest in ωB97M-V, which is the main method. ωB97M(2) is a double hybrid.", "CCSD(T)": "On restricted Hartree–Fock orbitals, in x2c-TZVPPall, plus MP2's change on going to x2c-QZVPPall with added diffuse functions. Hf to Hg instead have cc-pwCVTZ-PP and cc-pwCVQZ-PP, with core potentials. The valence is correlated, with any shells just under it, and the rest is frozen. It isn't extrapolated to a complete basis. Where CCSD(T)'s reference wasn't Hartree–Fock's lowest determinant, both runs of MP2 kept that reference, by maximum overlap. ", "thermal_terms": "An ideal gas at 1 bar, of rigid rotors with PBE0-D3(BJ)'s unscaled harmonic vibrations. The entropy of modes under about 100 cm⁻¹ is damped by Grimme's formula. Only one conformer counts, so entropies and free energies of floppy molecules are rough. All the methods share these terms, and the spin–orbit shift.", "charges_and_bond_orders": "Intrinsic charges and spin populations come from the DFT code's own form of intrinsic atomic orbitals, and bond orders are Wiberg–Mayer indices in similar orbitals.", "spin_orbit_coupling": "Only degenerate radicals' first-order lowering is counted, from their PBE0 orbitals, or for a free atom from the DFT code's built-in PBE atom."}, "check_against_measurements": "This reaction counts as unchecked, as the check had too few cases like it. On 36 measured main-group bond enthalpies (nearly all to H, halogens or alkyls, and none of them to Ga or In), ωB97M-V is off by a mean of 10 kJ/mol (3.1%), and passes the marks that were set beforehand.", "check_of_the_search": "Of 139 random reactions that were searched again, with 2.5 times the effort and other random starts, 0 of 263 species and 2 of 32 saddles came out over 4 kJ/mol lower. The largest fall in a barrier was 41 kJ/mol (13%). The reaction enthalpies moved by a mean of 0.1 kJ/mol (0.04%). That leaves out 1 whose repeat hadn't ended.", "doubts": ["Some of these results are doubtful; see the notes after them."], "products_less_reactants": {"enthalpy_at_298_K_kJ_per_mol": {"ωB97M-V": 495.6, "PBE0-D3(BJ)": 467.5, "r²SCAN-D4": 453.2, "ωB97M(2)": 499.8, "CCSD(T)": 504.8}, "agreement": "The 5 values agree on its sign. They span 52 kJ/mol, or 10% of ωB97M-V's.", "its_parts_kJ_per_mol": {"ωB97M-V electronic energy": 517.8, "spin–orbit shift": 0.0, "PBE0-D3(BJ) zero-point energy": -25.4, "heating to 298 K": 3.3}, "PBE0-D3(BJ)_entropy_at_298_K_J_per_mol_K": 187, "ωB97M-V_Gibbs_energy_at_1_bar_kJ_per_mol": {"298 K": 440, "500 K": 401, "700 K": 363}, "D3(BJ)_dispersion's_part_of_PBE0's_value_kJ_per_mol": 6.0}, "the_broken_bond_in_PBE0-D3(BJ)": {"ligand": "O2CH", "binds": "by 2 of its 2 possible donor atoms", "distances_Å": {"Ga–O": [2.053, 2.054]}, "sum_of_those_bonds'_orders": 0.78, "ligand's_intrinsic_charge_e": -0.47, "ligand's_Bader_charge_e": -0.72, "electronic_energy_to_part_the_unrelaxed_fragments_kJ_per_mol": 513, "their_relaxation_afterwards_kJ_per_mol": {"the rest": -10, "the ligand": -14}}, "ceilings_on_the_rate": {"method": "A rough ceiling, as no path was searched: the equilibrium constant, times the rate at which the two products would rejoin if every collision of hard spheres 5 Å across did so, and at most kT/h. A barrier to rejoining, a change of spin or the need to line up makes the real rate lower, perhaps by powers of ten. It's the forward rate alone, in the high-pressure limit, so a small molecule at a reactor's pressure can be far slower, and a surface far faster. The rates aren't checked against measurements, and an error of 10 kJ/mol changes one 8-fold at 300 °C. The methods share their entropies, whose error can be tenfold too, and isn't in the spread.", "200 °C": {"log10_of_the_rate_per_s": {"ωB97M-V": -35.1, "PBE0-D3(BJ)": -31.9, "r²SCAN-D4": -30.4, "ωB97M(2)": -35.5, "CCSD(T)": -36.1}, "spread_across_methods_in_powers_of_ten": 5.7, "in_ωB97M-V": {"set_by": "the products' parting", "ΔH_kJ_per_mol": 495, "log10_of_the_prefactor_of_exp(−ΔH/RT)_per_s": 19.6}}, "300 °C": {"log10_of_the_rate_per_s": {"ωB97M-V": -25.5, "PBE0-D3(BJ)": -23.0, "r²SCAN-D4": -21.7, "ωB97M(2)": -25.9, "CCSD(T)": -26.4}, "spread_across_methods_in_powers_of_ten": 4.7, "in_ωB97M-V": {"set_by": "the products' parting", "ΔH_kJ_per_mol": 495, "log10_of_the_prefactor_of_exp(−ΔH/RT)_per_s": 19.6}}, "400 °C": {"log10_of_the_rate_per_s": {"ωB97M-V": -18.8, "PBE0-D3(BJ)": -16.7, "r²SCAN-D4": -15.6, "ωB97M(2)": -19.2, "CCSD(T)": -19.6}, "spread_across_methods_in_powers_of_ten": 4.0, "in_ωB97M-V": {"set_by": "the products' parting", "ΔH_kJ_per_mol": 494, "log10_of_the_prefactor_of_exp(−ΔH/RT)_per_s": 19.5}}}, "species": [{"species": "GaMe2(O2CH)", "name": "(formato)dimethylgallium", "formula": "C3H7GaO2", "spin": "singlet", "starts_relaxed": {"by the learned potential": 24, "by DFT, until clearly higher": 1}, "in_PBE0-D3(BJ)": {"bonds_to_the_centre": [{"ligand": "Me", "count": 2, "distances_Å": {"Ga–C": 1.941}, "bond_order": 0.89, "relaxed_force_constant_N_per_m": 248, "ligand's_intrinsic_charge_e": -0.29}, {"ligand": "O2CH", "count": 1, "binds": "by 2 of its 2 possible donor atoms", "distances_Å": {"Ga–O": [2.053, 2.054]}, "sum_of_those_bonds'_orders": 0.78, "ligand's_intrinsic_charge_e": -0.47}], "angles_degrees": {"C–Ga–C": [134], "C–Ga–O": [109], "O–Ga–O": [64]}, "centre's_charge_e": {"intrinsic": 1.04, "Bader": 1.5}, "dipole_moment_D": 0.44, "highest_filled_level_eV": -8.0, "orbital_gap_eV": 7.72, "zero_point_energy_kJ_per_mol": 252.0, "entropy_at_298_K_J_per_mol_K": 383, "strongest_harmonic_infrared_bands_[cm⁻¹,km/mol]": [[357, 59], [780, 78], [1427, 104], [1632, 297], [3086, 57]], "atoms_Å": "Ga 0.000 0.000 0.000; C 0.249 -1.713 0.879; H 1.300 -1.871 1.127; H -0.323 -1.749 1.808; H -0.083 -2.525 0.234; C 0.370 1.843 0.484; H 1.438 1.986 0.660; H 0.055 2.518 -0.312; H -0.159 2.113 1.400; O 0.266 -0.230 -2.022; C -0.985 -0.204 -2.143; O -1.715 -0.071 -1.128; H -1.441 -0.297 -3.136"}}, {"species": "GaMe2", "name": "dimethylgallium", "formula": "C2H6Ga", "spin": "doublet", "⟨S²⟩_in_ωB97M-V": 0.752, "starts_relaxed": {"by the learned potential": 16, "by DFT, until clearly higher": 1}, "in_PBE0-D3(BJ)": {"bonds_to_the_centre": [{"ligand": "Me", "count": 2, "distances_Å": {"Ga–C": 1.987}, "bond_order": 0.91, "relaxed_force_constant_N_per_m": 194, "ligand's_intrinsic_charge_e": -0.29}], "angles_degrees": {"C–Ga–C": [119]}, "centre's_charge_e": {"intrinsic": 0.59, "Bader": 0.81}, "centre's_intrinsic_spin_population": 0.76, "dipole_moment_D": 0.6, "highest_filled_level_eV": -4.92, "orbital_gap_eV": 3.0, "zero_point_energy_kJ_per_mol": 183.1, "entropy_at_298_K_J_per_mol_K": 323, "strongest_harmonic_infrared_bands_[cm⁻¹,km/mol]": [[501, 15], [542, 47], [774, 46], [3034, 21], [3117, 23]], "atoms_Å": "Ga 0.000 0.000 0.000; C -1.288 1.513 0.033; H -2.284 1.221 0.361; H -0.901 2.288 0.702; H -1.352 1.936 -0.973; C 1.880 0.365 -0.533; H 2.501 -0.528 -0.547; H 2.306 1.087 0.170; H 1.880 0.819 -1.527"}}, {"species": "O2CH", "name": "the neutral radical of the formato ligand", "formula": "CHO2", "smiles": "[O]C=O", "spin": "doublet", "⟨S²⟩_in_ωB97M-V": 0.756}], "notes_on_the_results": {"doubts": ["CCSD(T) is unsure for O2CH, whose T1 diagnostic is 0.050.", "The DFT code warned of O2CH in CCSD(T) (other roots, reference not lowest), so that method's value is less sure."]}, "run_times": ["search over shapes, conformers and spins, with the learned potential OrbMol-v2, 3 runs (4 to 13 atoms): 10 to 54 s each on 4 vCPUs (AMD EPYC).", "PBE0-D3(BJ) relaxations and vibrations, in the DFT code, 3 runs (4 to 13 atoms): 54 to 216 s each on 4 vCPUs (AMD EPYC).", "single points in four functionals, with PBE0's charges and bond orders, in the DFT code, 3 runs (4 to 13 atoms): 21 to 133 s each on 4 vCPUs (AMD EPYC).", "CCSD(T) in a triple-zeta basis, and MP2 in a quadruple-zeta one, in the DFT code (13 atoms): 79 s on 16 vCPUs (AMD EPYC).", "CCSD(T) in a triple-zeta basis, and MP2 in a quadruple-zeta one, in the DFT code (9 atoms): 42 s on 8 vCPUs (AMD EPYC).", "CCSD(T) in a triple-zeta basis, and MP2 in a quadruple-zeta one, in the DFT code, 2 runs (4 atoms): 28 to 47 s each on 4 vCPUs (AMD EPYC, Intel Xeon).", "PBE0-D3(BJ) single points of the two unrelaxed fragments, in the DFT code (9 atoms): 11 s on 4 vCPUs (AMD EPYC)."]}